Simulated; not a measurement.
{"formula": "La6Ag2C", "space_group": "P2_1/c", "property": "orbital make-up of the electronic states", "method": {"name": "r²SCAN, with Löwdin's projections of the states", "program": "our DFT code", "known_error": "In our tests on 61 crystals, our DFT code and VASP agreed within 0.05 eV on a centre and 1 point on a share nine times in ten, but another choice of orbitals often changes a share by 10 to 60% of itself, and typically moves a centre by 0.1 eV, or by 0.3 for an early metal's d and 0.7 for a metal's p."}, "notes": ["Our DFT code projects the states on free atoms' orbitals, made orthogonal by Löwdin's method, and our own script averages over energy, so counts and shares are approximate.", "A shell's centre is the mean energy of the middle 80% of its filled states, over all its element's atoms, and its marks are the means around their 10% and 90% points. Its count includes its share of the bonds, so a formally empty shell has one too.", "Energies are from the Fermi level, and states are counted down to −12 eV, or −17 for La 5d and C 2p. A shell may have gaps between its marks, so its centre is a mean and needn't be a level. Weight in a distant band can pull a mark far out, and the centre too.", "Densities of states are of both spins, and are converged to about 5%, except beside narrow peaks and in dips. Those at the Fermi level are averaged over about 0.1 eV, so beside a steep edge they take in its tail.", "The rest of the states lies in shells that aren't named, such as most elements' outer s, or in no orbital, as between the atoms. Most metals' empty p shells aren't projected on, so their neighbours' counts and shares take in part of that weight.", "The d shell of La is wide enough to take in part of the neighbours' states, so its weight in the filled states and at the Fermi level can be too high.", "The f shell of La is empty in the free atom, so its count is mixed in from other states, and its weight in the filled states and at the Fermi level depends much on the projection."], "structure": {"cell": {"a": 6.97, "b": 7.528, "c": 12.611, "beta": 123.14}, "sites": [["La", "4e", 0.1235, 0.0204, 0.2367], ["La", "4e", 0.2259, 0.7046, 0.0491], ["La", "4e", 0.3573, 0.1815, 0.0521], ["Ag", "4e", 0.2988, 0.0868, 0.7478], ["C", "2a", 0, 0, 0]], "relaxed_in": "r²SCAN", "starting_structure": "a calculated one from the Alexandria database"}, "values": {"filled_shells": {"La 5d": {"electrons_per_atom": 2.2, "centre_eV": -1.27, "lower_mark_eV": null, "upper_mark_eV": -0.2}, "La 4f": {"electrons_per_atom": 0.1, "centre_eV": -1.3, "lower_mark_eV": -4.7, "upper_mark_eV": -0.1}, "Ag 4d": {"electrons_per_atom": 9.7, "centre_eV": -5.16, "lower_mark_eV": -5.3, "upper_mark_eV": -5.1}, "C 2p": {"electrons_per_atom": 3.0, "centre_eV": -2.1, "lower_mark_eV": -2.5, "upper_mark_eV": -0.9}}, "states_at_the_fermi_level_per_eV_per_atom": 0.96, "mean_states_per_eV_per_atom_in_ranges_from_the_fermi_level": {"−1.5 to 0 eV": 0.88, "−0.3 to 0 eV": 1.13, "0 to 0.3 eV": 0.92, "0 to 1.5 eV": 1.32}, "shares_at_the_fermi_level_percent": {"La 5d": 75, "La 4f": 6, "C 2p": 2, "Ag 4d": 1, "the rest": 15}, "states_at_the_fermi_level_per_eV_per_atom_of_its_element": {"La 5d": 1.08, "La 4f": 0.092, "Ag 4d": 0.057, "C 2p": 0.2}}, "ground_state": {"method": "r²SCAN", "program": "our DFT code", "energy_above_hull_meV_per_atom": 12, "magnetic_order": "none"}, "notes_on_the_results": {"notes": ["Part of La 5d lies far down, among the s bands, which pull its lower mark down to −4.2 eV, so that isn't given as a value.", "Within 1.5 eV of the Fermi level the density of states, per eV and atom and averaged over about 0.1 eV, is highest (1.74) at the upper end of that range. Within 1.5 eV of the Fermi level it is lowest (0.16) at the lower end of that range."]}, "run_times": {"this_property": ["Our DFT code, r²SCAN single point with density of states (18 atoms, 100 k-points, 630-point k-mesh for the density of states): 2.7 min on 16 vCPUs (AMD EPYC)."]}}